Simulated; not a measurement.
{"series": "The residual resistivity of RhAl (CsCl type) with Cu on sites of Al", "what_changes": "their number", "about": "These values are gathered from the members' own records, and the series may have further members that aren't given here. A pair of members is compared in the methods that have both. The methods disagree on it if two put it in opposite orders, each by more than any stated margin, and it's otherwise too close to tell if one is within that margin. Signs are counted likewise. A percentage is null where the mean size is within the margin. Agreement between methods doesn't show that they're right.", "quantities": [{"quantity": "the residual resistivity, in µΩ·cm", "methods_and_checks": ["The Kubo–Greenwood formula on plane-wave DFT in VASP, with our own extrapolation from an added scattering rate η to none, in three random supercells of about 200 sites, with their atoms at rest after relaxations by a learned potential and then PBEsol. The cells' scatter leaves a value unsure by several per cent or more, in all the methods alike, so close members' order is unsure. We didn't calculate whether a crystal would hold so much disorder. We compared about 680 of our results with about 3 defects for each 100 sites, in PBEsol, with the dilute limit by another method and program, which they needn't match exactly. In hosts with ample carriers, about 530 defects with no spin gave a median of 0.99 times that limit, with four fifths between 0.78 and 1.22 times, and all between 0.3 and 2.5. Another 70 weak scatterers, whose limit is under 5 µΩ·cm, gave 0.8 to 2.3 times, and 34 that were run with spin 0.2 to 1.9. In semimetals and other hosts with few carriers, 46 gave 0.1 to 3.3 times. That leaves out the cases that we call unresolved and ten whose guests lay in another place, and no larger amount was compared. The functionals share these errors, so their spread is no bound on them. This method narrowly passed its lab check on crystals. r²SCAN (or PBEsol, for three with moments) was off by a factor of 1.32 on average, where our limit for passing is 1.35, against the measured residual resistivities of 21 crystals with 2 to 26% of vacancies or solutes. It gave 0.6 to 1.3 times the measured value, but 3.5 times for one nitride whose perfect crystal is unstable. It put in the right order all ten pairs that differ only in amount, and whose measured values differ by over 20%. None had interstitials or exchanged atoms, and none was of NiAl, TiN, Ru, Mo, Rh or Ir."], "members": [{"member": "2.8 for each 100 of all its sites, which is 6% of its Al sites", "note": "In r²SCAN, PBEsol and LDA a higher range of η moves the value by over 20%.", "r²SCAN": 13.7, "PBEsol": 14.8, "LDA": 14.3}, {"member": "6.1 for each 100 of all its sites, which is 12% of its Al sites", "note": "In r²SCAN, PBEsol and LDA a higher range of η moves the value by over 20%.", "r²SCAN": 35.0, "PBEsol": 34.2, "LDA": 32.8}, {"member": "11.8 for each 100 of all its sites, which is 24% of its Al sites", "r²SCAN": 36.8, "PBEsol": 40.2, "LDA": 39.3}], "agreement": {"margin": 2.0, "all methods": {"on_each_member's_sign": {"agree": 3, "disagree": 0}, "on_each_pair's_order": {"agree": 2, "disagree": 0, "too_close_to_tell": 1}}, "PBEsol against r²SCAN": {"on_each_member's_sign": {"agree": 3, "disagree": 0}, "on_each_pair's_order": {"agree": 2, "disagree": 0, "too_close_to_tell": 1}, "mean_difference": 1.23, "mean_absolute_difference_as_percent_of_the_mean_size": 6.2, "mean_absolute_difference_in_changes_between_members_as_percent_of_their_mean_size": 18.2}, "LDA against r²SCAN": {"on_each_member's_sign": {"agree": 3, "disagree": 0}, "on_each_pair's_order": {"agree": 2, "disagree": 0, "too_close_to_tell": 1}, "mean_difference": 0.3, "mean_absolute_difference_as_percent_of_the_mean_size": 6.2, "mean_absolute_difference_in_changes_between_members_as_percent_of_their_mean_size": 20.3}}}]}